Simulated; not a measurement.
{"material": "amorphous Zr₆₆Si₁₅Al₁₀Ti₉ oxide", "nominal_atomic_percent": {"Al": 3.39, "O": 66.1, "Si": 5.08, "Ti": 3.05, "Zr": 22.37}, "how_its_cells_were_made": "The learned potential PET-MAD-S 1.6 cooled 6 melts of about 101 atoms (starting temperature 3300 to 4100 K) at 73 to 90 K/ps, with its pressure corrected to DFT's, to 45% of their starting temperature, and then to 300 K in a few ps. VASP, in r²SCAN+rVV10 without spin, then relaxed each glass's atoms and volume at 0 K. Springs kept the hot anions from pairing. So fast a quench leaves more disorder than a real glass has, and the composition may really crystallise or unmix.", "cell": "Number 3 of 6. One cell's values scatter about the glass's.", "atoms_in_the_cell": {"Al": 2, "O": 67, "Si": 6, "Ti": 3, "Zr": 23}, "structure": {"method": "A learned potential's quench, last relaxed in r²SCAN+rVV10 by our DFT code.", "cubic_cell_side_angstrom": 10.724, "positions_angstrom": {"Al": [[0.7, 1.88, 3.09], [3.4, 0.15, 2.53]], "O": [[1.88, 8.32, 8.61], [3.12, 6.14, 7.8], [2.18, 1.14, 3.76], [5.31, 5.43, 8.97], [0.32, 0.41, 2.04], [1.15, 2.73, 1.57], [9.94, 1.58, 4.07], [7.97, 2.51, 8.75], [0.36, 6.31, 4.42], [4.56, 1.51, 3.04], [6.22, 1.0, 1.08], [9.4, 3.83, 5.53], [9.05, 4.94, 8.76], [0.74, 9.52, 5.98], [9.24, 3.58, 2.73], [8.08, 3.33, 0.25], [6.57, 8.78, 10.61], [6.42, 0.31, 9.2], [7.68, 7.21, 8.72], [6.52, 9.14, 6.79], [0.78, 9.42, 0.23], [6.15, 8.2, 3.52], [1.81, 2.32, 9.26], [10.53, 7.3, 9.84], [3.59, 0.49, 8.38], [6.35, 1.45, 6.67], [7.17, 5.79, 0.14], [2.75, 4.56, 5.73], [10.02, 2.02, 7.51], [9.45, 8.62, 7.45], [0.94, 4.19, 7.77], [10.47, 6.35, 6.89], [3.13, 4.04, 0.26], [2.37, 7.32, 0.22], [1.24, 5.31, 2.08], [5.57, 2.82, 9.97], [9.72, 9.49, 3.91], [3.83, 1.49, 5.71], [8.7, 0.32, 6.16], [1.56, 1.02, 6.7], [0.81, 4.48, 10.35], [9.35, 6.16, 2.43], [8.37, 7.52, 5.09], [3.54, 3.91, 2.71], [1.0, 3.34, 4.27], [6.97, 5.65, 3.34], [10.09, 1.78, 10.43], [8.53, 10.63, 1.14], [5.26, 6.34, 5.49], [8.9, 10.53, 9.03], [6.71, 4.06, 7.21], [0.69, 7.81, 2.34], [4.65, 10.15, 4.79], [5.07, 3.69, 4.89], [2.53, 9.51, 3.42], [7.03, 10.69, 3.7], [1.05, 0.07, 8.95], [4.43, 9.53, 1.81], [3.44, 8.55, 6.48], [3.43, 6.73, 3.61], [4.57, 8.08, 8.86], [5.97, 3.91, 1.94], [8.2, 8.4, 2.0], [3.05, 1.01, 0.97], [7.64, 2.32, 4.58], [3.89, 3.34, 7.9], [4.76, 6.66, 1.42]], "Si": [[1.65, 4.16, 1.01], [2.12, 1.09, 8.21], [0.2, 6.32, 2.77], [9.08, 2.99, 4.17], [1.23, 8.08, 10.09], [3.27, 7.78, 7.94]], "Ti": [[8.69, 0.17, 4.39], [9.44, 6.8, 8.45], [7.76, 7.3, 3.43]], "Zr": [[1.13, 0.87, 0.22], [2.62, 10.39, 5.35], [10.04, 9.38, 1.82], [0.73, 4.71, 5.8], [7.36, 9.26, 8.58], [5.67, 1.3, 4.73], [8.12, 2.52, 6.76], [7.03, 4.36, 9.33], [5.37, 8.38, 5.45], [10.25, 3.29, 9.13], [5.2, 1.63, 8.32], [4.7, 2.58, 1.18], [4.9, 5.38, 3.29], [6.52, 9.75, 1.73], [5.57, 7.01, 10.33], [10.24, 7.94, 5.63], [7.88, 4.69, 1.7], [10.31, 10.64, 7.49], [3.08, 7.9, 2.13], [4.84, 4.84, 6.71], [2.59, 4.43, 8.95], [3.08, 2.97, 4.46], [7.9, 1.26, 10.48]]}}, "density": {"method": "The volume that VASP's r²SCAN+rVV10 gave after the learned potential's quench.", "known_error": "It was 4% from the measured density (root mean square) in 45 oxide glasses and dense films.", "g_per_cm3": 4.76}, "thermal_conductivity": {"method": "Calculated by the harmonic theory of Allen and Feldman, in r²SCAN+rVV10 without spin, by our plane-wave PAW DFT code. That relaxed the cell's atoms again at its volume, to 0.003 eV/Å, and found its force constants by perturbation theory, at 500 eV and Γ. They were interpolated to 4×4×4 wavevectors, with the long-ranged forces of the Born charges. A mode's diffusivity sums its couplings to the others by the heat flux, and we gave that sum's delta function a Gaussian's standard deviation of 1.2 meV, which is four spacings of the lower half of the modes. The modes have Bose–Einstein statistics, and the structure is frozen at every temperature. Anharmonicity, the long free paths of sound waves, any electrons' heat and a film's interfaces are left out.", "known_error": "It usually reads low, and it failed its check on films. For about 55 bulk oxide glasses at room temperature, it gave a median 0.8 of the measured value, and 0.65 to 1.1 for eight in ten. About a quarter of those were measured as diffusivities, which we multiplied by our own heat capacities. For 19 oxide and nitride films the median was 0.8 too, but that range was 0.5 to 1.6, and it predicted the changes between one laboratory's films no better than assuming none. In–Zn and In–Ga–Zn oxides read 0.45 to 0.75, and no oxide of Hf or Zr could be checked. Other temperatures are nearly unchecked, and the cold values can be much lower still, as Si₃N₄'s was at 100 K.", "at_300_k_w_per_m_k": 0.972, "along_x_y_and_z_at_300_k_w_per_m_k": [0.965, 0.995, 0.956], "by_temperature_w_per_m_k": {"100 K": 0.458, "150 K": 0.657, "200 K": 0.799, "250 K": 0.9, "300 K": 0.972, "400 K": 1.06, "500 K": 1.11, "600 K": 1.14}}, "dielectric_response": {"method": "Perturbation theory in r²SCAN+rVV10 by our DFT code, on a shifted 2×2×2 mesh, with the ions' part from the harmonic modes at Γ. One soft mode can dominate that part in a cell.", "known_error": "These weren't themselves checked against measurements. In 356 oxide cells both constants were a median 2% above those of a method in VASP, whose static constant erred by about 25% against measured oxides. That one was 1.6 to 1.8 times too high for five of nine films with much La or Zr, and only 0.4 to 0.6 of the four highest measured constants, those of Nb₂O₅, SrTa₂O₆, LaLuO₃ and a bismuth borate.", "electronic_dielectric_constant": 4.24, "static_dielectric_constant": 18.3, "mean_born_charges_e": {"Al": 3.17, "O": -2.37, "Si": 3.63, "Ti": 4.35, "Zr": 5.12}}, "run_times": ["r²SCAN+rVV10 relaxation, perturbation theory with a field and Allen–Feldman sums in our DFT code (101 atoms): 554 s on 16 vCPUs (AMD EPYC)."]}